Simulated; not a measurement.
{"formula": "NaGdCu2F8", "space_group": "I422", "property": "relaxed structure and formation energy", "method": {"name": "r²SCAN", "program": "dft", "known_error": "On oxides and halides in our tests, it missed measured formation enthalpies by 0.07 eV per atom and volumes by 1% on average. Its competing phases and elements may have used any of our builds. Put on one zero, their energies agreed within 0.13 meV per atom in nine of ten, but about one magnetic run in fifty ended in another state."}, "notes": ["A learned potential took the relaxation's first steps, and DFT finished it. No distortion of lower symmetry was looked for, except any that an order of spins or orbitals brings, so the crystal may be unstable against one.", "The hull is built from a list of measured and predicted phases of these elements, in the same method. Most of those were relaxed by a learned potential and then loosely by DFT, which in a few left the potential's cell as it was.", "In our tests the cohesive energies of 22 transition metals missed by 0.4 eV per atom on average, and a compound carries its elements' errors in proportion.", "Through its 8 F, Na shares edges with 4 Gd, and corners with 8 Cu. Through its 8 F, Gd shares edges with 4 Na, and corners with 8 Cu. Through its 4 F, Cu shares corners with 4 Na and 4 Gd.", "The formation energy is relative to bcc Na, ferromagnetic hcp Gd, fcc Cu and F₂ molecules.", "Our list of phases has no other structure of this formula, so none was compared.", "The relaxed crystal is itself among the listed phases, one from the Materials Project.", "r²SCAN can choose the wrong magnetic order, or give one to a crystal that really has none."], "caution": "Some of these results are doubtful; see the notes after them.", "values": {"formation_energy_eV_per_atom": -2.901, "energy_above_hull_meV_per_atom": 0, "cohesive_energy_eV_per_atom": 4.56, "band_gap_eV": 2.12, "gap_is_direct": false, "least_direct_gap_eV": 2.2, "density_g_per_cm3": 5.08, "volume_Å3_per_atom": 12.52, "magnetic_order": "ferrimagnetic", "kind_of_order_is_decided_in_this_method": false, "net_moment_μB_per_formula_unit": 5.0, "dimensions_of_bonding": 3, "is_polar": false, "nearest_neighbours_Å": {"Cu–F": 1.89, "Gd–F": 2.31, "Na–F": 2.4}, "neighbours": {"Na": "8 F at 2.40 Å", "Gd": "8 F at 2.31 Å", "Cu": "4 F at 1.89 Å [CuF₄ square]", "F": "1 Cu at 1.89 Å, 1 Gd at 2.31 Å and 1 Na at 2.40 Å"}, "shortest_distances_of_other_pairs_Å": {"Na–Cu": 3.73, "Gd–Cu": 3.73, "Na–Gd": 3.82, "Cu–Cu": 3.82}, "lowest_mixture_of_other_formulas": [{"formula": "CuF2", "space_group": "P2_1/c", "share_of_atoms": 0.5, "formation_energy_eV_per_atom": -1.833, "structure_is_from": "the Materials Project"}, {"formula": "NaGdF4", "space_group": "P3", "share_of_atoms": 0.5, "formation_energy_eV_per_atom": -3.957, "structure_is_by_analogy": true}], "energy_above_that_mixture_meV_per_atom": -6}, "structure": {"cell": {"a": 5.396, "c": 10.324}, "sites": [["Na", "2a", 0, 0, 0], ["Gd", "2b", 0, 0, 0.5], ["Cu", "4d", 0, 0.5, 0.25], ["F", "16k", 0.1711, 0.3147, 0.6227]], "relaxed_in": "r²SCAN", "before_relaxation": {"source": "a calculated one from the Materials Project", "space_group": "I422", "cell": {"a": 5.481, "c": 10.413}, "sites": [["Na", "2a", 0, 0, 0], ["Gd", "2b", 0, 0, 0.5], ["Cu", "4d", 0, 0.5, 0.25], ["F", "16k", 0.1681, 0.3119, 0.6229]]}}, "notes_on_the_results": {"notes": ["The magnetic order is undecided, since the lowest states are too close to rank with confidence.", "The gap depends on the order: in r²SCAN and on the same k-points, another state, with opposed spins and no net moment, has a gap that is 0.20 eV wider.", "The band gap is indirect, from the zone-boundary point k = (0, 0, 1) to the zone-boundary point k = (0.5, 0.5, 0). Both edges of the gap belong to the majority spin. The least direct gap within one spin lies at the zone-boundary point k = (0.5, 0.5, 0). Here k is in the reciprocal axes of the conventional cell.", "Without a U, the gap in r²SCAN of a compound with moments on an open d shell can be several times too narrow."]}, "run_times": {"relaxation_and_ground_state": ["r²SCAN single point, 12 runs (spin-polarised): from 9 s (12 atoms, 72 k-points, light settings) to 24 s (12 atoms, 256 k-points) on 4 vCPUs, summing to 3.0 min.", "r²SCAN single point, 5 runs (24 atoms, spin-polarised): from 9 s (64 k-points, light settings) to 20 s (54 k-points, light settings) on 16 vCPUs, summing to 68 s.", "r²SCAN relaxation (12 atoms, 75 k-points, spin-polarised, 5 steps): 18 s on 4 vCPUs (AMD EPYC).", "r²SCAN single point with band energies (12 atoms, 256 k-points, bands at 61 k-points, spin-polarised): 15 s on 16 vCPUs (Intel Xeon).", "r²SCAN single point with band energies, 2 runs (12 atoms, 256 k-points, spin-polarised): 20 s (bands at 18 k-points) and 33 s (bands at 23 k-points) on 4 vCPUs.", "Together these used 39 vCPU-minutes."]}}